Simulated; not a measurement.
{"formula": "TlGaCl4", "space_group": "Pnma", "property": "electronic permittivity and Born charges", "method": {"name": "HSE06 perturbation theory, with the ions held, on the structure from r²SCAN+rVV10", "program": "dft", "known_error": "In our tests of HSE06 on 19 crystals without moments, the electronic permittivity was typically 2% from the measured one, and at worst 35% too low."}, "notes": ["Those differ slightly, which adds to the error of any difference between the runs, and can by itself fail a check.", "The indices and the reflectance, at normal incidence, hold well below the gap and above the vibrations, and the polarisability is by Clausius and Mossotti's relation. A single permittivity is a mean over directions, and the single index and the reflectance follow from the mean electronic permittivity. The principal indices are listed lowest first, and the birefringence is their spread.", "Tensors have x along a and y in the plane of a and b, and a Born tensor is that of the atom at its site's listed position, with a row for each direction of the field. An element's sites are numbered in the structure's order.", "The values leave out spin–orbit coupling.", "The remaining notes are on the crystal's structure and ground state.", "Without spin–orbit coupling, the gap in r²SCAN+rVV10 of a halide of Tl or Pb is typically about 10% too narrow.", "With spin–orbit coupling a gap in r²SCAN+rVV10 is usually too narrow, so it needn't be nearer the real one than the gap without."], "caution": "Some of these results are doubtful; see the notes after them.", "structure": {"cell": {"a": 10.564, "b": 6.959, "c": 9.275}, "sites": [["Tl", "4c", 0.1923, 0.25, 0.2113], ["Ga", "4c", 0.066, 0.25, 0.6869], ["Cl", "4c", 0.2409, 0.25, 0.5625], ["Cl", "4c", 0.3971, 0.25, 0.9471], ["Cl", "8d", 0.0675, -0.0016, 0.8275]], "relaxed_in": "r²SCAN+rVV10", "starting_structure": "a calculated one from the Materials Project"}, "values": {"electronic_permittivity": 3.07, "refractive_index": 1.75, "principal_refractive_indices": [1.729, 1.742, 1.781], "birefringence": 0.052, "reflectance_below_the_gap": 0.074, "electronic_polarisability_Å3_per_formula_unit": 16.6, "electronic_permittivity_tensor": [[3.17, 0, 0], [0, 3.03, 0], [0, 0, 2.99]], "born_charges_e": [{"site": "Tl", "mean": 1.76, "tensor": [[2.15, 0, 0.05], [0, 1.59, 0], [-0.07, 0, 1.53]]}, {"site": "Ga", "mean": 2.61, "tensor": [[2.54, 0, 0.05], [0, 2.81, 0], [-0.08, 0, 2.47]]}, {"site": "Cl1", "mean": -1.05, "tensor": [[-1.17, 0, 0.4], [0, -0.76, 0], [0.37, 0, -1.22]]}, {"site": "Cl2", "mean": -1.03, "tensor": [[-1.37, 0, 0.56], [0, -0.66, 0], [0.58, 0, -1.06]]}, {"site": "Cl3", "mean": -1.14, "tensor": [[-1.08, -0.02, 0.04], [-0.01, -1.5, 0.4], [0.08, 0.4, -0.86]]}]}, "ground_state": {"method": "r²SCAN+rVV10", "program": "dft", "energy_above_hull_meV_per_atom": 0, "magnetic_order": "none"}, "notes_on_the_results": {"notes": ["The field's k-mesh was a little too coarse. So HSE06's response is corrected by two thirds of the change that r²SCAN shows from that mesh to a converged one, since HSE06's electronic permittivity changed by about that share in our tests. Uncorrected, the mean electronic permittivity is 3.03.", "The structure's stability wasn't tested in HSE06. In r²SCAN+rVV10 a vibration at Γ is imaginary, at 22i cm⁻¹."]}, "run_times": {"this_property": ["HSE06 single point (24 atoms, 4 k-points): 15 s on 16 vCPUs (AMD EPYC).", "HSE06 DFPT permittivity and Born charges with their ground state (24 atoms, 4 k-points): 16 min on 16 vCPUs (AMD EPYC).", "r²SCAN DFPT permittivity and Born charges with their ground state (24 atoms, 4 k-points): 72 s on 16 vCPUs (AMD EPYC).", "r²SCAN DFPT permittivity and Born charges with their ground state (24 atoms, 16 k-points, further k-points of its own for the field's response): 33 s on 16 vCPUs (AMD EPYC).", "Together these used 4.8 vCPU-hours."]}}